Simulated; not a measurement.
{"formula": "Li3FeV(PO4)2F2", "space_group": "P-1", "property": "relaxed structure and formation energy", "method": {"name": "r²SCAN+U (U = 2.5 eV on Fe and 1 eV on V)", "program": "dft", "known_error": "On oxides and halides with a U in our tests, it missed measured formation enthalpies by 0.03 eV per atom and volumes by 1% on average. Its competing phases and elements may have used any of our builds. Put on one zero, their energies agreed within 0.13 meV per atom in nine of ten, but about one magnetic run in fifty ended in another state."}, "notes": ["A learned potential took the relaxation's first steps, and DFT finished it. No distortion of lower symmetry was looked for, except any that an order of spins or orbitals brings, so the crystal may be unstable against one.", "The hull is built from a list of measured and predicted phases of these elements, in the same method. Most of those were relaxed by a learned potential and then loosely by DFT, which in a few left the potential's cell as it was.", "The energies of the metals with a U, and of O₂, F₂ and Cl₂, each have a shift that is fitted to measured formation enthalpies.", "In our tests on fluorides of Cr and Co, the method favoured the metal's higher valence by about 0.2 eV per metal atom, which bears on the energy above the hull.", "A label such as Li1 counts that element's sites, in the structure's order.", "Its gap is called direct or indirect in the zone of the magnetic cell, which is twice as large as the crystal's primitive cell and folds its bands.", "In our tests on oxides, the gap in r²SCAN with a U missed measured ones by 0.5 eV on average, and was about as often too wide as too narrow.", "r²SCAN+U can choose the wrong magnetic order, or give one to a crystal that really has none."], "caution": "Some of these results are doubtful; see the notes after them.", "structure": {"cell": {"a": 5.155, "b": 5.331, "c": 7.291, "alpha": 107.17, "beta": 107.48, "gamma": 97.31}, "sites": [["Li", "1a", 0, 0, 0], ["Li", "2i", 0.2492, 0.4097, 0.3498], ["Fe", "1d", 0.5, 0, 0], ["V", "1f", 0.5, 0, 0.5], ["P", "2i", 0.1633, 0.3633, 0.7415], ["O", "2i", 0.1372, 0.7576, 0.4234], ["O", "2i", 0.1663, 0.6622, 0.8382], ["O", "2i", 0.2237, 0.2215, 0.8963], ["O", "2i", 0.3721, 0.3359, 0.6228], ["F", "2i", 0.3456, 0.0842, 0.2431]], "relaxed_in": "r²SCAN+U (U = 2.5 eV on Fe and 1 eV on V)", "before_relaxation": {"source": "a calculated one from the Materials Project", "space_group": "P1", "cell": {"a": 5.229, "b": 5.417, "c": 7.418, "alpha": 106.78, "beta": 107.52, "gamma": 97.12}, "sites": [["Li", "1a", 0, 0, 0], ["Li", "1a", 0.2364, 0.4359, 0.3509], ["Li", "1a", 0.5007, 0.8232, 0.6966], ["Fe", "1a", 0.7365, 0.4029, 0.3409], ["V", "1a", 0.7439, 0.4064, 0.8413], ["P", "1a", 0.0804, 0.0454, 0.6003], ["P", "1a", 0.4063, 0.766, 0.0816], ["O", "1a", 0.0171, 0.1931, 0.4505], ["O", "1a", 0.0741, 0.7495, 0.5011], ["O", "1a", 0.1063, 0.6506, 0.9215], ["O", "1a", 0.3812, 0.1609, 0.7596], ["O", "1a", 0.4117, 0.0611, 0.1795], ["O", "1a", 0.4667, 0.6203, 0.233], ["O", "1a", 0.6126, 0.739, 0.9628], ["O", "1a", 0.8771, 0.0724, 0.7219], ["F", "1a", 0.5901, 0.4938, 0.5849], ["F", "1a", 0.8933, 0.3242, 0.0997]]}}, "values": {"formation_energy_eV_per_atom": -2.607, "energy_above_hull_meV_per_atom": 29, "band_gap_eV": 1.0, "gap_is_direct": false, "least_direct_gap_eV": 1.05, "density_g_per_cm3": 3.33, "volume_Å3_per_atom": 10.44, "magnetic_order": "antiferromagnetic", "kind_of_order_is_decided_in_this_method": true, "net_moment_μB_per_formula_unit": 0.0, "dimensions_of_bonding": 3, "is_polar": false, "nearest_neighbours_Å": {"P–O": 1.51, "Li–F": 1.88, "V–O": 1.95, "Fe–O": 2.07}, "neighbours": {"Li1": "2 F at 1.99 Å and 4 O (2 at 2.00 and 2 at 2.26 Å) [LiF₂O₄ octahedron, uneven bonds, angles 84 to 96°]", "Li2": "1 F at 1.88 Å and 4 O at 1.98 to 2.15 Å", "Fe": "4 O (2 at 2.07 and 2 at 2.08 Å) and 2 F at 2.11 Å [FeO₄F₂ octahedron, angles 82 to 98°]", "V": "4 O (2 at 1.95 and 2 at 2.04 Å) and 2 F at 2.01 Å [VO₄F₂ octahedron, angles 82 to 98°]", "P": "4 O at 1.51 to 1.57 Å", "O1": "1 P at 1.56 Å, 1 V at 1.95 Å and 1 Li at 1.98 Å", "O2": "1 P at 1.54 Å, 2 Li at 2.08 and 2.26 Å and 1 Fe at 2.08 Å", "O3": "1 P at 1.51 Å, 1 Li at 2.00 Å and 1 Fe at 2.07 Å", "O4": "1 P at 1.57 Å, 1 V at 2.04 Å and 2 Li at 2.07 and 2.15 Å", "F": "2 Li at 1.88 and 1.99 Å, 1 V at 2.01 Å and 1 Fe at 2.11 Å"}, "shortest_distances_of_other_pairs_Å": {"Li–Fe": 2.58, "Li–Li": 2.64, "Li–V": 2.98, "Fe–V": 3.65}, "lowest_mixture_of_other_formulas": [{"formula": "LiV(PO4)F", "space_group": "P-1", "share_of_atoms": 0.471, "formation_energy_eV_per_atom": -2.739, "structure_is_from": "the Materials Project"}, {"formula": "LiFePO4", "space_group": "Pnma", "share_of_atoms": 0.412, "formation_energy_eV_per_atom": -2.363, "structure_is_from": "the Materials Project"}, {"formula": "LiF", "space_group": "Fm-3m", "share_of_atoms": 0.118, "formation_energy_eV_per_atom": -3.182, "structure_is_from": "the Materials Project"}], "energy_above_that_mixture_meV_per_atom": 29}, "notes_on_the_results": {"notes": ["The crystal's relaxation began in space group P1 with 17 atoms in the primitive cell, and ended within 0.03 Å of the higher symmetry of space group P-1.", "Through its 4 O and 2 F, Li1 shares faces with 2 Fe, edges with 2 Li, and corners with 2 V and 4 P. Through its 4 O and 1 F, Li2 shares edges with 2 Li, 2 V and 1 P, and corners with 2 Fe and 2 P. Through its 4 O and 2 F, Fe shares faces with 2 Li, and corners with 4 Li, 2 V and 4 P. Through its 4 O and 2 F, V shares edges with 4 Li, and corners with 2 Li, 2 Fe and 4 P. Through its 4 O, P shares an edge with 1 Li, and corners with 4 Li, 2 Fe and 2 V.", "The formation energy is relative to bcc Li, Fe's fitted energy, V's fitted energy, black P (measured enthalpies usually start from red P or else from white P, which lies higher), O₂'s fitted energy and F₂'s fitted energy.", "Another structure of this formula, one from the Materials Project in space group P1, is level with the crystal, and has nearly the same volume.", "Occupations of the d shells' natural orbitals, out of 1 for each spin, with U = 2.5 eV on Fe and 1 eV on V: Fe, majority 1.00 × 3, 0.99 × 2 and minority 0.99, 0.11, 0.07, 0.03 × 2; V, majority 0.99 × 2, 0.25, 0.18, 0.14 and minority 0.21, 0.16, 0.10, 0.07, 0.06.", "The electrons with a U may settle in several states, and this is the lowest that a search found in this cell."]}, "run_times": {"relaxation_and_ground_state": ["The learned potential PET-OMat, first guess at the structure, which DFT may not use (17 atoms): 12 s on 4 vCPUs (AMD EPYC).", "r²SCAN+U single point, 22 runs (spin-polarised): from 16 s (34 atoms, 24 k-points, light settings) to 99 s (17 atoms, 320 k-points) on 16 vCPUs (Intel Xeon), summing to 11 min.", "r²SCAN+U single point (17 atoms, 80 k-points, light settings): 29 s on 4 vCPUs (Intel Xeon).", "r²SCAN+U search for the lowest filling of the orbitals (17 atoms, 18 k-points, spin-polarised, light settings): 2.9 min on 4 vCPUs (Intel Xeon).", "r²SCAN+U search for the lowest filling of the orbitals (34 atoms, 12 k-points, spin-polarised, light settings): 28 s on 16 vCPUs (Intel Xeon).", "r²SCAN+U relaxation, 8 runs (spin-polarised): from 78 s (17 atoms, 270 k-points, 2 steps) to 2.3 min (17 atoms, 120 k-points, 5 steps) on 16 vCPUs (Intel Xeon), summing to 14 min.", "r²SCAN+U single point with band energies, 2 runs (34 atoms, 135 k-points, spin-polarised): 2.1 min (bands at 60 k-points) and 2.8 min (bands at 116 k-points) on 16 vCPUs (Intel Xeon).", "Together these used 8.5 vCPU-hours."]}}